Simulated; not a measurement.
{"formula": "Na4Ag2AsP", "space_group": "Amm2", "property": "orbital make-up of the electronic states", "method": {"name": "r²SCAN, with Löwdin's projections of the states", "program": "our DFT code", "known_error": "In our tests on 61 crystals, our DFT code and VASP agreed within 0.05 eV on a centre and 1 point on a share nine times in ten, but another choice of orbitals often changes a share by 10 to 60% of itself, and typically moves a centre by 0.1 eV, or by 0.3 for an early metal's d and 0.7 for a metal's p."}, "notes": ["Our DFT code projects the states on free atoms' orbitals, made orthogonal by Löwdin's method, and our own script averages over energy, so counts and shares are approximate.", "A shell's centre is the mean energy of the middle 80% of its filled states, over all its element's atoms, and its marks are the means around their 10% and 90% points. Its count includes its share of the bonds, so a formally empty shell has one too.", "Energies are from the valence-band top, and states are counted down to −12 eV, or −17 for As 4s, As 4p and P 3p. A shell may have gaps between its marks, so its centre is a mean and needn't be a level. Weight in a distant band can pull a mark far out, and the centre too.", "The shares of the highest filled and the lowest empty state are means over any states that are degenerate with them. Those within 0.3 eV can differ, since a flatter band nearby can outweigh that state."], "caution": "Some of these results are doubtful; see the notes after them.", "structure": {"cell": {"a": 5.578, "b": 8.704, "c": 7.273}, "sites": [["Na", "4d", 0, 0.1753, 0], ["Na", "4e", 0.5, 0.1766, 0.2859], ["Ag", "4c", 0.2507, 0, 0.6519], ["As", "2a", 0, 0, 0.3606], ["P", "2b", 0.5, 0, 0.9274]], "relaxed_in": "r²SCAN", "starting_structure": "a calculated one from the Open Quantum Materials Database"}, "values": {"filled_shells": {"Ag 4d": {"electrons_per_atom": 9.8, "centre_eV": -4.44, "lower_mark_eV": -5.2, "upper_mark_eV": -3.4}, "As 4s": {"electrons_per_atom": 1.7, "centre_eV": -9.99, "lower_mark_eV": -10.3, "upper_mark_eV": -6.4}, "As 4p": {"electrons_per_atom": 4.5, "centre_eV": -1.45, "lower_mark_eV": -4.0, "upper_mark_eV": -0.5}, "P 3p": {"electrons_per_atom": 4.5, "centre_eV": -1.53, "lower_mark_eV": -4.3, "upper_mark_eV": -0.5}}, "shares_within_0.3_eV_of_the_valence_band_top_percent": {"As 4p": 36, "P 3p": 35, "Ag 4d": 16, "the rest": 13}, "shares_within_0.3_eV_of_the_conduction_band_bottom_percent": {"As 4p": 3, "P 3p": 3, "As 4s": 1, "Ag 4d": 1, "the rest": 93}, "shares_of_the_highest_filled_state_percent": {"P 3p": 45, "As 4p": 43, "Ag 4d": 8, "the rest": 4}, "shares_of_the_lowest_empty_state_percent": {"the rest": 99}}, "ground_state": {"method": "r²SCAN", "program": "our DFT code", "energy_above_hull_meV_per_atom": 1, "magnetic_order": "none"}, "notes_on_the_results": {"notes": ["The rest of the states lies in shells that aren't named, such as most elements' outer s, or in no orbital, as between the atoms. At the conduction-band bottom it is so large that the named shells are a poor description. Most metals' empty p shells aren't projected on, so their neighbours' counts and shares take in part of that weight.", "The remaining notes are on the crystal's structure and ground state.", "At its size, the gap in r²SCAN is typically 20 to 40% too narrow, by our tests, and can be under half the real one."]}, "run_times": {"this_property": ["Our DFT code, r²SCAN single point with density of states (8 atoms, 5×5×5 k-mesh, 10×10×10 k-mesh for the density of states): 32 s on 16 vCPUs (Intel Xeon)."]}}